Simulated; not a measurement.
{"formula": "GdPdAl", "space_group": "Pnma", "property": "orbital make-up of the electronic states", "method": {"name": "r²SCAN, with Löwdin's projections of the states", "program": "our DFT code", "known_error": "In our tests on 61 crystals, our DFT code and VASP agreed within 0.05 eV on a centre and 1 point on a share nine times in ten, but another choice of orbitals often changes a share by 10 to 60% of itself, and typically moves a centre by 0.1 eV, or by 0.3 for an early metal's d and 0.7 for a metal's p."}, "notes": ["Our DFT code projects the states on free atoms' orbitals, made orthogonal by Löwdin's method, and our own script averages over energy, so counts and shares are approximate.", "A shell's centre is the mean energy of the middle 80% of its filled states, over all its element's atoms, and its marks are the means around their 10% and 90% points. Its count includes its share of the bonds, so a formally empty shell has one too.", "r²SCAN puts Gd's filled 4f states about 3 eV too high, and its empty ones too low.", "Energies are from the Fermi level, and states are counted down to −12 eV, or −17 for Gd 5d and Al 3p. A shell may have gaps between its marks, so its centre is a mean and needn't be a level. Weight in a distant band can pull a mark far out, and the centre too.", "Densities of states are of both spins, and are converged to about 5%, except beside narrow peaks and in dips. Those at the Fermi level are averaged over about 0.1 eV, so beside a steep edge they take in its tail.", "The rest of the states lies in shells that aren't named, such as most elements' outer s, or in no orbital, as between the atoms. Most metals' empty p shells aren't projected on, so their neighbours' counts and shares take in part of that weight.", "The d shell of Gd is wide enough to take in part of the neighbours' states, so its weight in the filled states and at the Fermi level can be too high.", "These states are calculated without spin–orbit coupling, which would split Gd 4f.", "The remaining notes are on the crystal's structure and ground state.", "r²SCAN can choose the wrong magnetic order in a metal."], "caution": "The crystal's structure or ground state is in some doubt; see the notes after the results.", "structure": {"cell": {"a": 7.002, "b": 4.456, "c": 7.753}, "sites": [["Gd", "4c", 0.0349, 0.25, 0.179], ["Pd", "4c", 0.2759, 0.25, 0.8827], ["Al", "4c", 0.1417, 0.25, 0.5635]], "relaxed_in": "r²SCAN", "starting_structure": "a calculated one from the Open Quantum Materials Database"}, "values": {"filled_shells": {"Gd 5d": {"electrons_per_atom": 2.1, "centre_eV": -2.51, "lower_mark_eV": -5.6, "upper_mark_eV": -0.5}, "Gd 4f": {"electrons_per_atom": 7.0, "centre_eV": -5.51, "lower_mark_eV": -5.6, "upper_mark_eV": -5.4}, "Pd 4d": {"electrons_per_atom": 9.2, "centre_eV": -3.86, "lower_mark_eV": -4.8, "upper_mark_eV": -2.9}, "Al 3p": {"electrons_per_atom": 2.2, "centre_eV": -2.67, "lower_mark_eV": -5.4, "upper_mark_eV": -0.6}}, "states_at_the_fermi_level_per_eV_per_atom": 0.46, "mean_states_per_eV_per_atom_in_ranges_from_the_fermi_level": {"−1.5 to 0 eV": 0.5, "−0.3 to 0 eV": 0.36, "0 to 0.3 eV": 0.51, "0 to 1.5 eV": 0.84}, "shares_at_the_fermi_level_percent": {"Gd 5d": 42, "Al 3p": 32, "Pd 4d": 9, "Gd 4f": 3, "the rest": 14}, "states_at_the_fermi_level_per_eV_per_atom_of_its_element": {"Gd 5d": 0.58, "Gd 4f": 0.037, "Pd 4d": 0.12, "Al 3p": 0.44}}, "ground_state": {"method": "r²SCAN", "program": "our DFT code", "energy_above_hull_meV_per_atom": 0, "magnetic_order": "antiferromagnetic"}, "notes_on_the_results": {"notes": ["Within 1.5 eV of the Fermi level the density of states, per eV and atom and averaged over about 0.1 eV, is highest (3.65) at the upper end of that range. Within 1.5 eV of the Fermi level it is lowest (0.32) at −0.30 eV.", "The remaining notes are on the crystal's structure and ground state.", "In its magnetic order, a distortion strains the crystal by up to 0.3%, which is averaged out in the structure that is given."]}, "run_times": {"this_property": ["Our DFT code, r²SCAN single point with density of states (24 atoms, 100 k-points, 720-point k-mesh for the density of states, spin-polarised): 4.0 min on 16 vCPUs (AMD EPYC)."]}}